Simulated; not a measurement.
{"formula": "MgBi2", "space_group": "I4/mmm", "property": "relaxed structure and formation energy", "method": {"name": "r²SCAN+rVV10", "program": "dft", "known_error": "On layered crystals in our tests, it missed measured formation enthalpies by 0.08 eV per atom and volumes by 1.9% on average. Its competing phases and elements may have used any of our builds. Put on one zero, their energies agreed within 0.13 meV per atom in nine of ten, but about one magnetic run in fifty ended in another state."}, "notes": ["A learned potential took the relaxation's first steps, and DFT finished it. No distortion of lower symmetry was looked for, except any that an order of spins or orbitals brings, so the crystal may be unstable against one.", "The values with spin–orbit coupling rest on a further run, with no atom moved. All the others leave it out.", "The hull is built from a list of measured and predicted phases of these elements, in the same method. Most of those were relaxed by a learned potential and then loosely by DFT, which in a few left the potential's cell as it was.", "Without spin–orbit coupling, which lowers free atoms of Tl, Pb, Bi and Po, the cohesive energy is too high.", "The states at the Fermi level are averaged over about 0.1 eV.", "The formation energy is relative to hcp Mg and rhombohedral Bi."], "caution": "Some of these results are doubtful; see the notes after them.", "values": {"formation_energy_eV_per_atom": -0.03, "energy_above_hull_meV_per_atom": 142, "cohesive_energy_eV_per_atom": 2.33, "band_gap_eV": 0.0, "states_at_fermi_level_per_eV_per_atom": 0.42, "unenhanced_sommerfeld_coefficient_mJ_per_K2_per_mol_of_atoms": 0.99, "density_g_per_cm3": 8.56, "volume_Å3_per_atom": 28.59, "magnetic_order": "none", "formation_energy_with_spin_orbit_eV_per_atom": -0.024, "band_gap_with_spin_orbit_eV": 0.0, "states_at_fermi_level_with_spin_orbit_per_eV_per_atom": 0.49, "dimensions_of_bonding": 2, "is_polar": false, "nearest_neighbours_Å": {"Mg–Bi": 3.12}, "neighbours": {"Mg": "8 Bi at 3.12 Å [cube]", "Bi": "4 Mg at 3.12 Å and 1 Bi at 3.20 Å"}, "shortest_distances_of_other_pairs_Å": {"Mg–Mg": 3.78}, "lowest_mixture_of_other_formulas": [{"formula": "Mg3Bi2", "space_group": "P-3m1", "share_of_atoms": 0.556, "formation_energy_eV_per_atom": -0.31, "structure_is_from": "the Materials Project"}, {"formula": "Bi", "share_of_atoms": 0.444}], "energy_above_that_mixture_meV_per_atom": 142}, "structure": {"cell": {"a": 3.782, "c": 11.992}, "sites": [["Mg", "2a", 0, 0, 0], ["Bi", "4e", 0, 0, 0.3666]], "relaxed_in": "r²SCAN+rVV10", "before_relaxation": {"source": "a calculated one from the Alexandria database", "space_group": "I4/mmm", "cell": {"a": 3.811, "c": 12.075}, "sites": [["Mg", "2a", 0, 0, 0], ["Bi", "4e", 0, 0, 0.3633]]}}, "notes_on_the_results": {"notes": ["In a separate calculation of its elastic constants at 0 K, a strain lowered the structure's energy, so it came out mechanically unstable. These values are for it undistorted.", "The strongest bonds, judged by their lengths, form layers, and the shortest contact between those is Bi–Bi at 3.87 Å.", "Another structure of this formula, one from the Materials Project in space group C2/m, lies 31 meV per atom below the crystal. That structure has a formation energy of −0.062 eV per atom and 29.0 Å³ per atom, and is listed with 6 atoms in its primitive cell. On its own mesh of k-points, that structure's gap is zero in r²SCAN+rVV10.", "No moments survive from a start with parallel spins."]}, "run_times": {"relaxation_and_ground_state": ["The learned potential PET-MAD, first guess at the structure, which DFT may not use (3 atoms): 10 s on 4 vCPUs (AMD EPYC).", "r²SCAN+rVV10 single point, 3 runs (3 atoms): from 10 s (400 k-points, light settings) to 15 s (100 k-points, spin-polarised) on 4 vCPUs (Intel Xeon), summing to 39 s.", "r²SCAN+rVV10 relaxation (3 atoms, 400 k-points, 7 steps): 13 s on 4 vCPUs (AMD EPYC).", "r²SCAN+rVV10 relaxation (3 atoms, 2,700 k-points, 5 steps): 10 s on 16 vCPUs (AMD EPYC).", "r²SCAN+rVV10 single point with band energies (3 atoms, 512 k-points, bands at 210 k-points): 25 s on 4 vCPUs (Intel Xeon).", "r²SCAN+rVV10 single point with density of states (3 atoms, 1,728 k-points): 33 s on 4 vCPUs (Intel Xeon).", "r²SCAN+rVV10+SOC single point with density of states (3 atoms, 1,728 k-points): 24 s on 16 vCPUs (Intel Xeon).", "Together these used 17 vCPU-minutes."]}}